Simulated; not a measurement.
{"step": "TaNF2* + H* → TaNF* + HF*", "face": "ε-TaN(10-11)", "about": "Part of a network of reactions for the thermal atomic layer deposition of TaN on itself. The slab was cut from the crystal at rev-vdW-DF2's lattice (a = 5.210, c = 2.913 Å), and is 9.2 Å thick, with its lowest 58% of atoms held and N outermost. In rev-vdW-DF2 it had the lowest surface energy of 12 endings with the film's own formula, of 4 low-index faces that aren't polar, each in its smallest cell. In rev-vdW-DF2's tests of this slab with Cl, CO and an adatom, a finer k-mesh than the energies' moved an energy of adsorption by up to 0.02 eV (0.7%), a wider cell (where the site was the same) by 0.006 eV (0.3%), and more held layers by 0.03 eV (1.1%), where the percentages are of those energies' mean size. Vibrations are taken on a rigid slab, so by the reduced mass the stretch of a bond to one of its N, other than H's, can be a quarter or more too low. The film is taken to be this form of the crystal, though it may grow in another, or be amorphous.", "method": "Plane-wave PAW DFT in our DFT code. rev-vdW-DF2 made the structures and vibrations, from starts that learned potentials proposed, and r²SCAN+rVV10, optB88-vdW and RPBE are single points on those structures. optB88-vdW is close kin to rev-vdW-DF2, so their agreement shows little, and RPBE has no dispersion, so it binds large fragments too weakly. A star marks what is adsorbed. Each fragment is alone in its cell on a clean face, where a film that grows is crowded and rough. Energies are electronic, with no zero-point energy unless they say so. The slab is Ta48N48, with its lowest 56 atoms held, in a cell of 1.12 nm² by 25 Å, with a dipole correction. Its k-mesh is 2×2 shifted for structures and 3×3 shifted for energies, which are extrapolated from a Gaussian smearing of 0.2 eV. Each energy had a search for lower electronic states. rev-vdW-DF2's also tested for a magnet, and the other methods have spin only where it found one. Wavenumbers are with the slab held still, so by the reduced mass the stretch of a bond to one of its atoms is too low, by up to about half where that atom is much the lighter. Reactants and products are each at their lowest found, and apart, from runs that aren't among those timed here. Atoms count as bonded within 1.22 times the sum of their covalent radii plus 0.1 Å, and hollows of different stacking aren't told apart.", "search": "The learned potential PET-MAD began 36 scans and 80 guesses with the bonds half made, and refined the lowest, which it also tried at 24 other places. Another learned potential climbed from 32 copies of the lowest tops. DFT tried 2 of the lowest paths, and a lower one may exist. Moves between sites and conformers are taken to be faster than the step. One calculator jumped between all these structures, which is the likely cause of any warning on its trajectory's energy.", "known_errors": ["Against 15 barriers of small molecules on Ru, Rh, Ir and NiAl, derived from measurements (three are those of functionals that match molecular beams, one of them RPBE), the mean absolute error was 0.41 eV (46% of the mean size) in rev-vdW-DF2, 0.50 (55%) in r²SCAN+rVV10, 0.35 (39%) in optB88-vdW and 0.16 (18%) in RPBE. On average rev-vdW-DF2 put the 7 from the gas 0.56 eV (77%) too low, the 5 splittings on the surface 0.29 eV (31%) too low and the 3 recombinations 0.28 eV (22%) too high. In rev-vdW-DF2, 29 differences between them of over 0.2 eV (0.87 on average) were 58% off, and 86% had the right sign. So rev-vdW-DF2 missed our pass mark (0.2 eV and 25%, with differences under 50% off and 85% right in sign). RPBE met it. Trends between faces are barely tested. No measured case had a halogen, a precursor or a large ligand, or was on Mo or a silicide.", "In all 26 whole reactions that were checked against tabulated enthalpies (of metal halides, carbonyls and RuO₄), all four methods put the way from the gaseous precursor to the film too far uphill, by a mean 1.6 to 1.9 eV a molecule (47% to 57% of the mean size). Their spread doesn't show this error, and how it's shared among the steps is unknown.", "A random 162 steps were searched again on PET-MAD alone, about three times as hard and from another seed. In rev-vdW-DF2 its top was over 0.1 eV lower (about 14% of a typical barrier) in 24, and that much higher in 11. Only 10 of the lower ones were converged saddles that lead to the products, and those were at most 0.5 eV lower.", "As a test of the program alone, VASP made r²SCAN+rVV10 single points on the same structures for 1099 steps of smaller fragments without spin. Its barriers differed from our DFT code's by a mean 0.004 eV (0.6% of their mean size), and by at most 0.03."], "outcome": "The top is a saddle that was converged on DFT's forces, with a negative curvature along its mode. DFT relaxations from its two sides gave the structures before and after it. Those could stop at 0.05 eV/Å, so either may be a shelf and no true minimum. It's the highest point of a path of several stages, not all of which DFT followed.", "top_above_the_reactants_eV": {"rev-vdW-DF2": 3.11, "r²SCAN+rVV10": 3.36, "optB88-vdW": 3.18, "RPBE": 2.79, "range": "0.57 eV, 18% of their mean size (0.25 eV without RPBE)"}, "rates": {"about": "By transition-state theory, at kT/h over the highest in free energy of the top and the two sides, with no tunnelling, diffusion or count of equivalent paths. Where two fragments meet, a constant is per site, and is to be multiplied by both coverages. The adsorbate's atoms vibrate harmonically on a rigid slab, with imaginary modes and those under 50 cm⁻¹ raised to that, which understates the entropy of what is loosely bound.", "°C": [200, 300, 400], "forward": {"rev-vdW-DF2_zero_point_change_to_the_top_eV": 0.0, "rev-vdW-DF2_prefactor_over_the_top_at_300_°C_per_s": "1.9e+14", "log10_rate_constant_per_s": {"rev-vdW-DF2": [-19.0, -13.1, -8.9], "r²SCAN+rVV10": [-21.6, -15.2, -10.7], "optB88-vdW": [-19.7, -13.6, -9.4], "RPBE": [-15.5, -10.2, -6.5], "range": [6.1, 5.0, 4.2], "range_without_RPBE": [2.6, 2.1, 1.8]}}}, "in_rev-vdW-DF2": {"apart": {"TaNF2*": "Ta to 2 N and 4 Ta; F to 1 Ta; N to 2 Ta", "H*": "H to 2 Ta", "TaNF*": "Ta to 2 N and 4 Ta; N to 2 Ta"}, "along_the_path": {"before": {"eV_against_the_top_on_the_structures_mesh": -0.15, "parting_Ta1–F2_Å": 2.37, "forming_F2–H5_Å": 0.98, "bonded": "Ta to 2 N and 4 Ta; N to 2 Ta"}, "top": {"eV_against_the_top_on_the_structures_mesh": 0.0, "parting_Ta1–F2_Å": 3.23, "forming_F2–H5_Å": 0.96, "bonded": "Ta to 2 N and 4 Ta; N to 2 Ta"}, "after": {"eV_against_the_top_on_the_structures_mesh": -0.51, "parting_Ta1–F2_Å": 4.88, "forming_F2–H5_Å": 0.99, "bonded": "Ta to 2 N and 4 Ta; F to 1 Ta; N to 2 Ta"}}, "at_the_top": {"bonds_to_the_slab_Å": {"Ta1–N(s)": [2.04, 2.21], "Ta1–Ta(s)": [2.79, 3.07, 3.28, 3.32], "N4–Ta(s)": [2.07, 2.15]}, "own_bonds_Å": {"Ta1–F3": 1.89, "Ta1–N4": 1.98, "F2–H5": 0.96}, "bader_charge_e": -0.37, "bader_charges_e": {"Ta1": 1.88, "F2": -0.75, "F3": -0.67, "N4": -1.44, "H5": 0.61}, "work_function_eV": {"clean": 4.28, "with_it": 5.1}, "d_band_centre_of_the_bonded_atoms_when_clean_eV": 0.92, "largest_move_of_a_slab_atom_Å": 0.16, "wavenumbers_cm-1": "69i 45 79 91 95 144 150 176 224 309 374 485 639 679 3324", "structure_Å": "Ta1 0.00 0.00 1.09; F2 1.55 2.56 2.30; F3 0.07 -0.40 2.93; N4 -1.49 1.18 0.53; H5 2.00 2.06 1.61; Ta(s) -1.44 0.04 -1.30; Ta(s) 0.57 -2.57 -0.87; Ta(s) 0.52 2.62 -0.87; N(s) 0.58 0.56 -0.96; Ta(s) 2.65 0.03 -0.46; N(s) -0.94 -1.54 0.14; Ta(s) -2.55 2.64 -0.48"}}, "notes": ["HF* has no energy, as it relaxed to F* + H*."], "doubts": ["Some of these results are doubtful; see the notes after them."], "notes_on_the_results": {"doubts": ["No minimum was found for HF on this face, so the barrier leaves out the products. With HF as a gas they lie 3.24 eV above the reactants in rev-vdW-DF2, and 0.12 eV above this top, so freeing it takes at least that much more."]}, "run_times": ["a search for a fragment's poses with the learned potential PET-MAD (100 atoms): 677 s on 16 vCPUs (Intel Xeon).", "a search for a step's saddles with the learned potential PET-MAD (101 atoms): 3,357 s on 16 vCPUs (AMD EPYC).", "rev-vdW-DF2 search for a saddle and its ends in our DFT code, with the learned potential PET-MAD choosing the steps, 2 runs (101 atoms): 1,423 to 1,678 s each on 16 vCPUs (AMD EPYC, Intel Xeon).", "rev-vdW-DF2 relaxation of a slab in our DFT code (96 atoms): 72 s on 16 vCPUs (AMD EPYC).", "rev-vdW-DF2 single point on a slab in our DFT code, with a search for lower electronic states, 3 runs (96 to 101 atoms): 51 to 1,028 s each on 16 vCPUs (AMD EPYC, Intel Xeon).", "r²SCAN+rVV10 single point on a slab in our DFT code, with a search for lower electronic states, 2 runs (96 to 101 atoms): 361 to 514 s each on 16 vCPUs (AMD EPYC, Intel Xeon).", "optB88-vdW single point on a slab in our DFT code, with a search for lower electronic states, 2 runs (96 to 101 atoms): 78 to 199 s each on 16 vCPUs (AMD EPYC, Intel Xeon).", "RPBE single point on a slab in our DFT code, with a search for lower electronic states, 2 runs (96 to 101 atoms): 73 to 153 s each on 16 vCPUs (AMD EPYC, Intel Xeon).", "searches for saddles and their ends with a learned potential, and not DFT (101 atoms): 28 s on one shared H100.", "rev-vdW-DF2 force constants of an adsorbate by finite differences in our DFT code (101 atoms): 931 s on 16 vCPUs (AMD EPYC)."]}